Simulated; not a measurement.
{"formula": "Rb2LaCeO4", "space_group": "P2/m", "property": "refractive index and optical absorption", "method": {"name": "r²SCAN+U by independent particles, moved to HSE06's gap, without excitons, local fields, phonons or spin–orbit coupling", "program": "dft", "known_error": "We have no test on magnets, and in our tests on 54 other crystals with direct gaps over 1.2 eV, it missed the refractive index measured below the gap by 3% on average."}, "notes": ["Spin–orbit coupling, which is left out, splits a partly filled f shell, and may change the gap and this spectrum markedly.", "The onsets share the error of HSE06's gap. We have no test on such magnets, and in our tests on 44 magnetic insulators of 3d metals HSE06 missed the measured gap by 0.7 eV on average.", "The remaining notes are on the crystal's structure and ground state.", "In our tests on UO₂, CeO₂ and CeF₃, the gap in r²SCAN+U was about 1 to 3 eV too narrow (against the measured gaps in Chen and Kaltsoyannis, J. Phys. Chem. C 126, 11426, 2022; Lukens et al., Chemical Science, 2023; and Itoh et al., Journal of Luminescence, 2009).", "r²SCAN+U can choose the wrong magnetic order, or give one to a crystal that really has none."], "structure": {"cell": {"a": 6.426, "b": 3.711, "c": 6.875, "beta": 108.18}, "sites": [["Rb", "1a", 0, 0, 0], ["Rb", "1e", 0.5, 0.5, 0], ["La", "1f", 0, 0.5, 0.5], ["Ce", "1g", 0.5, 0, 0.5], ["O", "2m", 0.2305, 0, 0.6818], ["O", "2n", 0.2754, 0.5, 0.3181]], "relaxed_in": "r²SCAN+U (U = 1 eV on Ce)", "starting_structure": "a calculated one from the Alexandria database"}, "values": {"refractive_index_at_long_wavelengths": 1.85, "electronic_permittivity": 3.4, "refractive_index_at_589_nm": 1.89, "refractive_index_at_589_nm_by_polarisation": {"perpendicular to the ab plane": 1.84, "along b": 1.91, "along a": 1.91}, "birefringence_at_long_wavelengths": 0.076, "birefringence_at_589_nm": 0.078, "abbe_number": null, "onset_of_direct_absorption_at_1_per_μm_eV": 2.88, "onset_above_band_gap_eV": 0.42, "onset_of_direct_absorption_at_10_per_μm_eV": 5.97, "direct_absorption_at_589_nm_per_μm": 0, "efficiency_of_an_ideal_solar_cell_0.5_μm_thick_by_direct_absorption_percent": 7.5}, "ground_state": {"method": "r²SCAN+U", "program": "dft", "energy_above_hull_meV_per_atom": 0, "magnetic_order": "antiferromagnetic"}, "notes_on_the_results": {"notes": ["Every transition is moved up by 1.42 eV, which makes the least direct gap 2.47 eV, as in HSE06. That is also its band gap, to within 0.02 eV.", "The transition across r²SCAN+U's least direct gap is weak: its Kane energy 2|p|²/m is 0.01 eV, as a mean over polarisations. No transition at that point up to 3.0 eV higher has a mean Kane energy of 1 eV.", "Direct absorption that is under 1 per μm, but can still matter in a thick piece, begins at the least direct gap of 2.47 eV.", "Some polarisation reaches 1 per μm at 2.62 eV, and at 3.50 eV all of them do, a spread of 0.88 eV. The first polarisation lies nearly perpendicular to the ab plane and the last along b, 90° apart.", "Up to 9 eV, the mean ε₂, smoothed by 0.1 eV, has peaks of 0.24 at 3.5 eV and 4.1 at 8.0 eV.", "The mean index rises by 0.0503 from 656 to 486 nm, for an Abbe number of 17.6, which doesn't count, since the crystal absorbs at or near those wavelengths.", "Sunlight (AM1.5G) offers 6.7 mA/cm² above the band gap of 2.46 eV, of which a film 500 nm thick on a mirror, with no reflection at its front, absorbs 3.8. With only the radiative loss of a perfect absorber with that gap, a film's efficiency would be 7.5%. That is as uncertain as the absorption near the edge.", "The shift exceeds the gap that it corrects, so the strength of the absorption near the edge is uncertain. Where that absorption is strong, the index is uncertain too, even at long wavelengths. In a magnet one shift for all transitions is crude, and those within an ion's own shell, which colour many such crystals, are missing. r²SCAN+U misplaces the f levels of La and Ce, so the transitions from or to them are unreliable."]}, "run_times": {"this_property": ["HSE06 single point with band energies (16 atoms, 24 k-points, bands at 4 k-points, spin-polarised): 4.4 min on 16 vCPUs (Intel Xeon).", "r²SCAN+U single point with independent-particle optics, 2 runs (16 atoms, 128 k-points, spin-polarised): 36 s (1 k-point for the optics, 71 empty bands) and 19 min (109 empty bands, k·p interpolation between the k-points) on 16 vCPUs.", "Together these used 6.3 vCPU-hours."]}}